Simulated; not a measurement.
{"formula": "K2B2S7", "space_group": "C2/c", "property": "electric field gradients and quadrupole couplings", "method": {"name": "r²SCAN", "program": "dft", "known_error": "In our tests on 74 crystals, 83 quadrupole couplings of various elements lay typically 10% from the measured ones, and within 25% four times in five, though small ones can be far off."}, "notes": ["The gradients are for atoms at rest. Vzz is the tensor's principal value of largest size. A coupling is the size of eQVzz/h, for the isotope's tabulated quadrupole moment Q (Stone, IAEA, INDC(NDS)-0833, 2021). A site's number counts its element's sites in the structure's order.", "The remaining notes are on the crystal's structure and ground state.", "The gap in r²SCAN is typically 20 to 30% too narrow, by our tests."], "caution": "Some of these results are doubtful; see the notes after them.", "structure": {"cell": {"a": 14.943, "b": 6.846, "c": 11.811, "beta": 123.06}, "sites": [["K", "8f", 0.1012, 0.2307, 0.0228], ["B", "8f", 0.1164, 0.2756, 0.3512], ["S", "4e", 0, 0.4552, 0.25], ["S", "8f", 0.0773, 0.02, 0.2704], ["S", "8f", 0.1368, 0.2943, 0.5253], ["S", "8f", 0.2305, 0.3769, 0.3408]], "relaxed_in": "r²SCAN", "starting_structure": "a measured one from the Crystallography Open Database"}, "values": {"sites": {"K": {"Vzz_1e21_V_per_m2": 0.71, "asymmetry": 0.28, "isotope": "39K", "quadrupole_coupling_size_MHz": 1.04, "highest_NQR_line_MHz": 0.525}, "B": {"Vzz_1e21_V_per_m2": -0.21, "asymmetry": 0.95, "Vzz_axis": "at 25° to its shortest bond (to S)", "isotope": "11B", "quadrupole_coupling_size_MHz": 0.205, "highest_NQR_line_MHz": 0.117}, "S1": {"Vzz_1e21_V_per_m2": 12.5, "asymmetry": 0.91, "isotope": "33S", "quadrupole_coupling_size_MHz": 20.9, "highest_NQR_line_MHz": 11.8}, "S2": {"Vzz_1e21_V_per_m2": 24.4, "asymmetry": 0.79, "isotope": "33S", "quadrupole_coupling_size_MHz": 41.0, "highest_NQR_line_MHz": 22.5}, "S3": {"Vzz_1e21_V_per_m2": 24.4, "asymmetry": 0.76, "isotope": "33S", "quadrupole_coupling_size_MHz": 41.0, "highest_NQR_line_MHz": 22.4}, "S4": {"Vzz_1e21_V_per_m2": 23.4, "asymmetry": 0.85, "isotope": "33S", "quadrupole_coupling_size_MHz": 39.2, "highest_NQR_line_MHz": 21.8}}}, "ground_state": {"method": "r²SCAN", "program": "dft", "energy_above_hull_meV_per_atom": 0, "magnetic_order": "none"}, "notes_on_the_results": {"notes": ["By Löwdin's projections, B's p orbital along the axis of Vzz holds 0.80 electrons, and the two across it 0.78 each on average. These counts move charge from anions to cations, so they compare only between sites with like neighbours, and to about 0.03 electron. In our tests an imbalance of under 0.2 electron followed the gradient poorly.", "Where the asymmetry is near 1, Vzz's sign and axis say little."]}, "run_times": {"this_property": ["r²SCAN single point with electric field gradients (22 atoms, 72 k-points): 8 s on 16 vCPUs (AMD EPYC).", "r²SCAN single point (22 atoms, 72 k-points): 10 s on 16 vCPUs (AMD EPYC).", "Together these used 4.8 vCPU-minutes."]}}